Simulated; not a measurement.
{"formula": "RbLaZnSe3", "space_group": "Cmcm", "property": "effective masses", "method": {"name": "r²SCAN+rVV10 without spin–orbit coupling or phonons, as the bare bands' conductivity masses, averaged over each edge's carriers at 300 K", "program": "The DFT code and BoltzTraP2 26.3.1", "known_error": "In our tests against HSE06 with spin–orbit coupling, r²SCAN's mean masses were 8% off for the electrons of 12 semiconductors and 13% off for the holes of nine, which were mostly too light."}, "notes": ["A carrier's mass is the harmonic mean over directions.", "The distance to the next band is the least at one k-point, among the states within 0.1 eV of the edge.", "The remaining notes are on the crystal's structure and ground state.", "The gap in r²SCAN+rVV10 is typically 20 to 30% too narrow, by our tests."], "values": {"electron_mass_mₑ": 0.36, "electron_masses_by_direction_mₑ": {"along a": 0.25, "along c": 0.35, "along b": 0.67}, "electron_density_of_states_mass_mₑ": 0.36, "effective_density_of_conduction_states_at_300_K_per_cm3": 5.5e+18, "conduction_bottom_at": "Γ", "distance_to_the_next_conduction_band_eV": 0.48, "hole_mass_mₑ": 1.1, "hole_masses_by_direction_mₑ": {"along a": 0.44, "along b": 3.1, "along c": 32}, "hole_density_of_states_mass_mₑ": 2.6, "effective_density_of_valence_states_at_300_K_per_cm3": 1.1e+20, "valence_top_at": "Γ", "distance_to_the_next_valence_band_eV": 0.0}, "structure": {"cell": {"a": 4.295, "b": 14.832, "c": 11.448}, "sites": [["Rb", "4c", 0, 0.2574, 0.25], ["La", "4a", 0, 0, 0], ["Zn", "4c", 0, 0.5405, 0.25], ["Se", "4c", 0, 0.9403, 0.25], ["Se", "8f", 0, 0.3708, 0.5719]], "relaxed_in": "r²SCAN+rVV10", "starting_structure": "a calculated one from the Alexandria database"}, "ground_state": {"method": "r²SCAN+rVV10", "program": "dft", "energy_above_hull_meV_per_atom": 15, "magnetic_order": "none"}, "run_times": {"this_property": ["r²SCAN+rVV10 single point with band energies, 5 runs (12 atoms, 24 k-points): from 10 s (bands at 191 k-points) to 31 s (bands at 320 k-points) on 16 vCPUs, summing to 1.7 min.", "r²SCAN+rVV10 single point with band energies (12 atoms, 24 k-points, bands at 9 k-points): 13 s on 4 vCPUs (AMD EPYC).", "BoltzTraP2, band interpolation and Boltzmann transport (12 atoms, 7 bands, 372 irreducible k-points): 24 s on 4 vCPUs (AMD EPYC).", "Together these used 29 vCPU-minutes."]}}